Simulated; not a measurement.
{"title": "Dissociative adsorption, on bare TiN(100): Si₂Cl₆ dissociates at its bond to SiCl₃", "sort": "dissociative adsorption", "process": "Steps of this sort occur in chemical vapour and atomic layer deposition. These molecules and this surface are one of many combinations that were calculated for comparison, and need not be a working process.", "equation": "Si₂Cl₆ → SiCl₃* + SiCl₃*", "notation": "A star marks what is bound to the surface. SiCl₃ is trichlorosilyl.", "surface": "bare TiN(100)", "molecules": ["Si₂Cl₆, hexachlorodisilane (HCDS)"], "series": [{"series": "on several surfaces: Si₂Cl₆ dissociates at its bond to SiCl₃", "what_changes": "the surface", "here": "bare TiN(100)"}], "method": {"slab": "The slab was cut from the bulk crystal, with 4 atomic layers. The lowest 2 are held at the bulk's places. The cell has r²SCAN+rVV10's own lattice constants. For this record DFT relaxed all but the 52 held atoms of the slab's 104 (Ti₅₂N₅₂), in a periodic cell of 10.77 by 10.77 Å at 90° (1.16 nm²) that is 25 Å high.", "dft": "Plane-wave PAW DFT in our DFT code, with a cutoff of 510 eV (around which the plane waves fade out), a 3×3 mesh of k-points centred on Γ, Gaussian smearing of 0.2 eV and a dipole correction. Each gas is one molecule in a box, at the same cutoff. Structures were converged on r²SCAN+rVV10's own forces, to 0.03 eV/Å unless a doubt says otherwise, by our optimiser, in which a learned potential only chooses the next point. Each energy is then a single point with a search for lower electronic states, magnetic ones included. The values in rev-vdW-DF2 and RPBE are such single points on r²SCAN+rVV10's structures, and not those methods' own minima or saddles. RPBE has no dispersion term, so can put a state that dispersion binds, as it does a large adsorbed molecule, far too high.", "search": "Paths were searched with the potential PET-MAD (PET-MAD-S 1.6, learned from r²SCAN without spin), with D3(BJ) added. From 4 choices of reacting atoms it relaxed 218 poses with the bonds half made, tried to climb from 16 of them to saddles, and drove the bonds from 52 other starts, and found 10 paths, repeats included. The choices were of these sorts: with the molecule's Si brought to an N atom bonded to five Ti, and its Si to a Ti atom bonded to five N; over one Ti atom; with the molecule's Si brought to a Ti atom bonded to five N, and its Si to a Ti atom bonded to five N; with only the ligand brought to a Ti atom bonded to five N. A second learned potential made 131 further searches for saddles and relaxed 200 poses of the adsorbed gas. 6 of the lowest paths were then tried in DFT. The record gives one that runs downhill from the gas if there is one, and otherwise the lowest, preferring those without side reactions. Each saddle has a negative curvature in DFT, and was followed down on both sides. A lower path, or another reaction altogether, may exist. Any barrier between the gas and the path's start wasn't searched for in DFT.", "zero_point_terms": "They are harmonic, from the vibrations of 18 atoms at and around the reacting bonds, with all the others held. Each is for r²SCAN+rVV10's own states, and needn't suit a method whose value is between others.", "warnings": "The optimiser's points go through the program's interface for dynamics, which can warn of a trajectory's energy whenever the search jumps to an unrelated structure. A real change of electronic state at a given structure shows against its single point, and is then listed as a doubt."}, "known_errors": ["This sort of step missed our check against measurements. Against 10 barriers from the gas to the dissociation of H₂, CH₄ and NH₃ on elemental metals, derived from experiments, r²SCAN+rVV10 was off by 0.34 eV on average (55% of their mean size), and too low in 9. Of 24 differences over 0.3 eV between those cases, r²SCAN+rVV10 had the right sign in 24, and was off by 0.26 eV (35%) on average. Most of the references are for a rigid face, where ours relaxes. That of H₂ on Ru is on the way in from the gas, where ours is a later saddle. No precursor was checked.", "In 97 random steps of this kind, searched with one potential, a second search with twice the tries found a path more than 0.1 eV lower, or one with no barrier, in 16, where barriers averaged 0.9 eV. Three slower ones hadn't ended, and neither search can find a mechanism that wasn't among its routes.", "On our structures, mostly of non-metals, VASP's single points repeated 133 of r²SCAN+rVV10's barriers to 0.008 eV on average (1% of their mean size), and 159 reaction energies to 0.012 eV (1%). A finer k-mesh moved such values by under 0.01 eV on average (under 1%), and by 0.17 eV at most.", "Reactions weren't tested so.", "Energies are electronic ones, extrapolated to no smearing, with no zero-point, thermal or entropy terms and no spin–orbit coupling. They hold for this slab and coverage, and the slab's size wasn't varied for this case."], "reacting_bonds": {"site_and_mechanism": "with the molecule's Si brought to an N atom bonded to five Ti, and its Si to a Ti atom bonded to five N", "bonds_to_break": ["Si105–Si107"], "pairs_that_the_search_drew_together": ["Si105–N100", "Si107–Ti90"]}, "outcome": "One saddle was found on the path.", "values": [{"quantity": "barrier", "definition": "The energy of the saddle less that of the path's start.", "eV": {"r²SCAN+rVV10": 0.63, "rev-vdW-DF2": 0.51, "RPBE": 0.43}, "agreement": "The slab's 2 methods with dispersion span 0.12 eV, or 19% of r²SCAN+rVV10's value.", "zero_point_term_to_add_eV": {"r²SCAN+rVV10": -0.02}}, {"quantity": "saddle's energy from the gas", "definition": "The energy of the saddle less that of the reactants apart. It's negative where the saddle lies below the gas's level.", "eV": {"r²SCAN+rVV10": -2.43, "rev-vdW-DF2": -2.32, "RPBE": -0.02}, "agreement": "The slab's 2 methods with dispersion agree on the sign, and span 0.11 eV, or 5% of r²SCAN+rVV10's value.", "zero_point_term_to_add_eV": {"r²SCAN+rVV10": -0.06}}, {"quantity": "reverse barrier", "definition": "The energy of the saddle less that of the path's end.", "eV": {"r²SCAN+rVV10": 0.47, "rev-vdW-DF2": 0.38, "RPBE": 0.42}, "agreement": "The slab's 2 methods with dispersion span 0.09 eV, or 19% of r²SCAN+rVV10's value.", "zero_point_term_to_add_eV": {"r²SCAN+rVV10": -0.04}}, {"quantity": "adsorption energy", "definition": "The energy of the path's start less that of the reactants apart. It's negative where the gas binds. Only places near the reacting sites were searched. In that state Si105–Cl110 is already 22% longer than in the gas, so the molecule is partly split, and a whole one may bind far less.", "eV": {"r²SCAN+rVV10": -3.07, "rev-vdW-DF2": -2.83, "RPBE": -0.46}, "agreement": "The slab's 2 methods with dispersion agree on the sign, and span 0.24 eV, or 8% of r²SCAN+rVV10's value. RPBE, without dispersion, has the same sign as r²SCAN+rVV10.", "zero_point_term_to_add_eV": {"r²SCAN+rVV10": -0.05}}, {"quantity": "reaction energy", "definition": "The energy of the path's end less that of the reactants apart. It's negative where the step releases energy. The product is the minimum in which this path ends, and may not be the lowest.", "eV": {"r²SCAN+rVV10": -2.9, "rev-vdW-DF2": -2.71, "RPBE": -0.45}, "agreement": "The slab's 2 methods with dispersion agree on the sign, and span 0.19 eV, or 7% of r²SCAN+rVV10's value. RPBE, without dispersion, has the same sign as r²SCAN+rVV10.", "zero_point_term_to_add_eV": {"r²SCAN+rVV10": -0.03}}, {"quantity": "reaction energy to the lowest product found", "definition": "The same equation's energy, to the lowest product of a separate search over sites and conformers, which a learned potential proposed and DFT relaxed. No path to that product was calculated. This case's series take this value. Its route or site, before it relaxed: with only the ligand brought to a Ti atom bonded to five N. In it Ti90 is bonded to N77, N98, N99, N103, N100 and Si107; Si105 is bonded to Cl111, Cl112, Cl110 and Ti80; Si107 is bonded to Cl108, Cl106, Cl109 and Ti90.", "eV": {"r²SCAN+rVV10": -3.4, "rev-vdW-DF2": -3.1, "RPBE": -1.27}, "agreement": "The slab's 2 methods with dispersion agree on the sign, and span 0.30 eV, or 9% of r²SCAN+rVV10's value. RPBE, without dispersion, has the same sign as r²SCAN+rVV10."}], "rate_constants": {"about": "log₁₀ of rates in s⁻¹ over one saddle at one site, by harmonic transition-state theory. Each takes its method's energies, and r²SCAN+rVV10's quantum vibrations of the atoms that the zero-point terms cover, with those under 50 cm⁻¹ raised to that. The spread is that of the methods with dispersion. It isn't the whole error, since tunnelling, other paths, anharmonic motion and the other atoms' entropy are left out. None is given where a barrier is too low for the theory, or from a molecule that the method binds by under 3kT. They haven't been checked against measurements, and aren't rates of growth or etching.", "tables": [{"of": "From the path's start over the saddle. The molecule can desorb instead, so this doesn't rank gases by how readily they react.", "rates": [{"celsius": 100, "log10_per_second": {"r²SCAN+rVV10": 4.4, "rev-vdW-DF2": 6.1, "RPBE": 7.1}, "spread_in_decades": 1.7}, {"celsius": 200, "log10_per_second": {"r²SCAN+rVV10": 6.2, "rev-vdW-DF2": 7.5, "RPBE": 8.3}, "spread_in_decades": 1.3}, {"celsius": 300, "log10_per_second": {"r²SCAN+rVV10": 7.4, "rev-vdW-DF2": 8.4, "RPBE": 9.1}, "spread_in_decades": 1.0}, {"celsius": 400, "log10_per_second": {"r²SCAN+rVV10": 8.2, "rev-vdW-DF2": 9.1, "RPBE": 9.7}, "spread_in_decades": 0.9}]}, {"of": "Backwards from the path's end over the saddle.", "rates": [{"celsius": 100, "log10_per_second": {"r²SCAN+rVV10": 7.2, "rev-vdW-DF2": 8.3, "RPBE": 7.8}, "spread_in_decades": 1.1}, {"celsius": 200, "log10_per_second": {"r²SCAN+rVV10": 8.5, "rev-vdW-DF2": 9.4, "RPBE": 9.0}, "spread_in_decades": 0.9}, {"celsius": 300, "log10_per_second": {"r²SCAN+rVV10": 9.3, "rev-vdW-DF2": 10.1, "RPBE": 9.8}, "spread_in_decades": 0.8}, {"celsius": 400, "log10_per_second": {"r²SCAN+rVV10": 9.9, "rev-vdW-DF2": 10.6, "RPBE": 10.3}, "spread_in_decades": 0.7}]}]}, "states": {"about": "All of these are r²SCAN+rVV10's, unless a key names another method. An atom's number is its place in the cell, and a bonded neighbour is any atom within about 1.3 times the sum of the covalent radii, which at a saddle can be a mere contact. Energies count from the surface before the step, with any arriving gas far away. An imaginary wavenumber is from DFT's curvature along a direction that the optimiser's model gave, so its size is a lower limit. Where a molecule has no bound empty level, its LUMO is a state of its box. A d band's centre is taken from 10 eV below the Fermi level to 5 eV above. The dipole is the whole cell's, and is positive where its positive end is on top.", "in_order": [{"state": "the surface before the step", "is": "a minimum", "bonded_neighbours_Å": {"Ti90": "N77 2.00, N99 2.12, N100 2.12, N98 2.12, N103 2.12", "N100": "Ti87 2.12, Ti88 2.12, Ti91 2.12, Ti90 2.12, Ti65 2.16"}, "bader_charges_e": {"Ti90": 1.84, "N100": -1.78}, "work_function_eV": 2.79, "d_band_centres_from_the_fermi_level_eV": {"Ti90": 0.6}, "dipole_e_Å": -0.14}, {"state": "the arriving gas", "is": "a molecule of Si₂Cl₆", "lengths_Å": {"Si105–Si107": 2.33}, "bonded_neighbours_Å": {"Si105": "Cl111 2.03, Cl110 2.03, Cl112 2.03, Si107 2.33", "Si107": "Cl106 2.03, Cl109 2.03, Cl108 2.03, Si105 2.33"}, "bader_charges_e": {"Si105": 2.27, "Si107": 2.27}, "homo_lumo_gap_eV": {"r²SCAN+rVV10": 6.07}}, {"state": "the path's start", "is": "a minimum", "energy_eV": -3.07, "lengths_Å": {"Si105–Si107": 2.79, "Si105–N100": 1.84, "Si107–Ti90": 2.7}, "bonded_neighbours_Å": {"Ti90": "N98 2.05, N77 2.07, N99 2.12, N103 2.13, N100 2.22, Si107 2.70", "N100": "Si105 1.84, Ti90 2.22, Ti88 2.23, Ti87 2.24, Ti91 2.24, Ti65 2.41", "Si105": "N100 1.84, Cl112 2.36, Cl111 2.47, Cl110 2.47, Si107 2.79", "Si107": "Cl109 2.06, Cl106 2.24, Cl108 2.25, Ti90 2.70, Si105 2.79"}, "bader_charges_e": {"Ti90": 1.8, "N100": -2.05, "Si105": 1.54, "Si107": 1.59, "sum over the atoms from the gas": -1.15}, "work_function_eV": 4.74, "dipole_e_Å": -1.43, "other_bonds_since_the_reactants": "Ti81–Cl108, Ti85–Cl106, Ti87–Cl110, Ti88–Cl112 and Ti91–Cl111 formed"}, {"state": "the saddle", "is": "a saddle", "energy_eV": -2.43, "lengths_Å": {"Si105–Si107": 3.14, "Si105–N100": 2.97, "Si107–Ti90": 2.79}, "imaginary_wavenumber_per_cm": 110, "bonded_neighbours_Å": {"Ti90": "N77 2.08, N100 2.11, N99 2.12, N103 2.12, N98 2.14, Si107 2.79", "N100": "Ti90 2.11, Ti88 2.12, Ti87 2.14, Ti91 2.14, Ti65 2.15", "Si105": "Cl112 2.23, Cl111 2.42, Cl110 2.43", "Si107": "Cl109 2.09, Cl106 2.20, Cl108 2.20, Ti90 2.79"}, "bader_charges_e": {"Ti90": 1.83, "N100": -1.75, "Si105": 1.32, "Si107": 1.61, "sum over the atoms from the gas": -1.49}, "work_function_eV": 4.33, "dipole_e_Å": -1.17, "other_bonds_since_the_reactants": "Ti81–Cl108, Ti85–Cl106, Ti87–Cl110, Ti88–Cl112 and Ti91–Cl111 formed"}, {"state": "the path's end", "is": "a minimum", "energy_eV": -2.9, "lengths_Å": {"Si105–Si107": 3.93, "Si105–N100": 3.8, "Si107–Ti90": 2.67}, "bonded_neighbours_Å": {"Ti90": "N77 2.09, N103 2.12, N100 2.12, N99 2.12, N98 2.13, Si107 2.67", "N100": "Ti65 2.09, Ti87 2.10, Ti91 2.10, Ti90 2.12, Ti88 2.13", "Si105": "Cl112 2.21, Cl111 2.28, Cl110 2.28", "Si107": "Cl109 2.09, Cl106 2.20, Cl108 2.21, Ti90 2.67"}, "bader_charges_e": {"Ti90": 1.84, "N100": -1.71, "Si105": 1.49, "Si107": 1.62, "sum over the atoms from the gas": -1.44}, "work_function_eV": 4.33, "dipole_e_Å": -1.16, "other_bonds_since_the_reactants": "Ti81–Cl108, Ti85–Cl106, Ti87–Cl110, Ti88–Cl112 and Ti91–Cl111 formed"}]}, "structures": {"about": "Positions in Å of the reacting groups and the atoms that hold them, with the vacuum along +z. The slab is periodic in its plane, so two bonded atoms may be printed a cell apart. The minima and saddles are r²SCAN+rVV10's.", "the path's start": "Ti65 5.38 5.39 10.30; N77 5.79 3.32 10.24; Ti81 8.31 1.64 12.32; Ti85 4.13 0.80 12.32; Ti87 3.22 4.96 12.37; Ti88 4.96 7.55 12.37; Ti90 5.81 3.24 12.31; Ti91 7.55 5.82 12.37; N98 6.22 1.23 12.31; N99 3.71 2.89 12.32; N100 5.38 5.38 12.71; N103 7.89 3.72 12.32; Si105 5.40 5.31 14.55; Cl106 4.48 0.90 14.91; Si107 5.94 2.60 14.93; Cl108 7.95 1.60 14.91; Cl109 5.87 2.92 16.97; Cl110 2.98 4.85 14.79; Cl111 7.81 5.82 14.79; Cl112 4.94 7.61 14.85", "the saddle": "Ti65 5.39 5.38 10.28; N77 5.80 3.32 10.25; Ti81 8.29 1.64 12.31; Ti85 4.14 0.82 12.31; Ti87 3.29 4.97 12.35; Ti88 4.97 7.47 12.32; Ti90 5.80 3.33 12.34; Ti91 7.48 5.81 12.35; N98 6.22 1.23 12.31; N99 3.72 2.89 12.34; N100 5.38 5.40 12.44; N103 7.88 3.72 12.34; Si105 5.36 5.51 15.41; Cl106 4.53 0.80 14.92; Si107 5.97 2.46 14.98; Cl108 7.94 1.49 14.92; Cl109 5.91 2.72 17.06; Cl110 3.08 4.90 14.84; Cl111 7.70 5.82 14.84; Cl112 4.94 7.64 14.91", "the path's end": "Ti65 5.39 5.38 10.24; N77 5.80 3.32 10.24; Ti81 8.30 1.64 12.31; Ti85 4.13 0.81 12.31; Ti87 3.33 4.98 12.34; Ti88 4.97 7.48 12.31; Ti90 5.80 3.31 12.32; Ti91 7.44 5.81 12.34; N98 6.22 1.23 12.30; N99 3.72 2.90 12.34; N100 5.38 5.39 12.33; N103 7.88 3.73 12.35; Si105 5.24 6.12 16.05; Cl106 4.52 0.79 14.93; Si107 5.97 2.45 14.85; Cl108 7.93 1.44 14.93; Cl109 5.86 2.99 16.87; Cl110 3.60 4.96 14.97; Cl111 7.19 5.68 14.97; Cl112 4.87 7.95 14.88"}, "run_times": ["search for the step's paths with the learned potential PET-MAD and D3(BJ) (112 atoms): 7,017 s on 16 vCPUs (Intel Xeon).", "first guesses at the step's saddles with the learned potential PET-MAD and D3(BJ) (112 atoms): 301 s on 16 vCPUs (Intel Xeon).", "searches for saddles and their ends with a learned potential, and not DFT, 3 runs (112 atoms): 14 to 714 s each on one shared H100.", "turning groups about their bonds, with no energies: 2 s on 4 vCPUs (AMD EPYC).", "relaxations with a learned potential, and not DFT, 2 runs (112 atoms): 18 to 49 s each on one shared H100.", "checks of the proposed structures with the learned potential PET-MAD and D3(BJ), 2 runs (112 atoms): 28 to 129 s each on 8 vCPUs (AMD EPYC, Intel Xeon).", "r²SCAN+rVV10 relaxation in our DFT code, with the learned potential PET-MAD choosing the steps, 5 runs (104 to 112 atoms): 171 to 635 s each on 16 vCPUs (AMD EPYC, Intel Xeon).", "r²SCAN+rVV10 single point in our DFT code, with a search for lower electronic states, 8 runs (104 to 112 atoms): 622 to 1,486 s each on 16 vCPUs (AMD EPYC, Intel Xeon).", "r²SCAN+rVV10 relaxation of a molecule in our DFT code, with the learned potential PET-MAD choosing the steps (8 atoms): 21 s on 8 vCPUs (AMD EPYC).", "r²SCAN+rVV10 single point of a molecule in our DFT code, with a search for lower electronic states (8 atoms): 29 s on 8 vCPUs (AMD EPYC).", "r²SCAN+rVV10 search for saddles and their ends in our DFT code, with the learned potential PET-MAD choosing the steps (112 atoms): 4,113 s on 16 vCPUs (AMD EPYC).", "search for the lowest product with the learned potential PET-MAD and D3(BJ) (112 atoms): 244 s on 16 vCPUs (Intel Xeon).", "rev-vdW-DF2 single point in our DFT code, with a search for lower electronic states, 2 runs (104 to 112 atoms): 395 to 604 s each on 16 vCPUs (AMD EPYC).", "RPBE single point in our DFT code, with a search for lower electronic states, 2 runs (104 to 112 atoms): 472 to 490 s each on 16 vCPUs (AMD EPYC, Intel Xeon).", "rev-vdW-DF2 single point of a molecule in our DFT code, with a search for lower electronic states (8 atoms): 17 s on 8 vCPUs (AMD EPYC).", "RPBE single point of a molecule in our DFT code, with a search for lower electronic states (8 atoms): 11 s on 8 vCPUs (AMD EPYC).", "rev-vdW-DF2 single points on 3 structures in our DFT code, with a search for lower electronic states (112 atoms): 1,532 s on 16 vCPUs (Intel Xeon).", "RPBE single points on 3 structures in our DFT code, with a search for lower electronic states (112 atoms): 1,490 s on 16 vCPUs (Intel Xeon 6975P-C).", "r²SCAN+rVV10 force constants by finite differences in our DFT code, 4 runs (104 to 112 atoms): 2,301 to 7,186 s each on 16 vCPUs (AMD EPYC, Intel Xeon).", "r²SCAN+rVV10 force constants by finite differences in our DFT code (8 atoms): 207 s on 8 vCPUs (AMD EPYC)."]}